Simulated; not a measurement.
{"formula": "K2As3", "space_group": "Fmmm", "property": "orbital make-up of the electronic states", "method": {"name": "r²SCAN+rVV10, with Löwdin's projections of the states", "program": "our DFT code", "known_error": "In our tests on 61 crystals, our DFT code and VASP agreed within 0.05 eV on a centre and 1 point on a share nine times in ten, but another choice of orbitals often changes a share by 10 to 60% of itself, and typically moves a centre by 0.1 eV, or by 0.3 for an early metal's d and 0.7 for a metal's p."}, "notes": ["Our DFT code projects the states on free atoms' orbitals, made orthogonal by Löwdin's method, and our own script averages over energy, so counts and shares are approximate.", "A shell's centre is the mean energy of the middle 80% of its filled states, over all its element's atoms, and its marks are the means around their 10% and 90% points. Its count includes its share of the bonds, so a formally empty shell has one too.", "Energies are from the valence-band top, and states are counted down to −17 eV. A shell may have gaps between its marks, so its centre is a mean and needn't be a level. Weight in a distant band can pull a mark far out, and the centre too.", "The shares of the highest filled and the lowest empty state are means over any states that are degenerate with them. Those within 0.3 eV can differ, since a flatter band nearby can outweigh that state.", "The rest of the states lies in shells that aren't named, such as most elements' outer s, or in no orbital, as between the atoms. Most metals' empty p shells aren't projected on, so their neighbours' counts and shares take in part of that weight."], "caution": "The crystal's structure or ground state is in some doubt; see the notes after the results.", "values": {"filled_shells": {"K 3p": {"electrons_per_atom": 6.0, "centre_eV": -14.84, "lower_mark_eV": -15.0, "upper_mark_eV": -14.6}, "As 4s": {"electrons_per_atom": 1.7, "centre_eV": -10.88, "lower_mark_eV": -13.6, "upper_mark_eV": -5.9}, "As 4p": {"electrons_per_atom": 3.7, "centre_eV": -2.98, "lower_mark_eV": -7.8, "upper_mark_eV": -0.8}}, "shares_within_0.3_eV_of_the_valence_band_top_percent": {"As 4p": 95, "the rest": 5}, "shares_within_0.3_eV_of_the_conduction_band_bottom_percent": {"As 4p": 80, "As 4s": 7, "the rest": 13}, "shares_of_the_highest_filled_state_percent": {"As 4p": 97, "the rest": 3}, "shares_of_the_lowest_empty_state_percent": {"As 4p": 65, "As 4s": 13, "the rest": 22}}, "structure": {"cell": {"a": 8.597, "b": 9.781, "c": 14.655}, "sites": [["K", "8f", 0.25, 0.25, 0.25], ["K", "8h", 0, 0.2457, 0], ["As", "8i", 0, 0, 0.3366], ["As", "16n", 0.2411, 0, 0.4185]], "relaxed_in": "r²SCAN+rVV10", "starting_structure": "a calculated one, made by putting other elements into a structure from the Materials Project or the Crystallography Open Database and relaxing it with the learned potential PET-OMat"}, "ground_state": {"method": "r²SCAN+rVV10", "program": "our DFT code", "energy_above_hull_meV_per_atom": 0, "magnetic_order": "none"}, "notes_on_the_results": {"notes": ["The highest energy at which K 3p holds most of the states is −14.58 eV, and the next band begins 0.85 eV above that.", "The remaining notes are on the crystal's structure and ground state.", "At its size, the gap in r²SCAN+rVV10 is typically 20 to 40% too narrow, by our tests, and can be under half the real one."]}, "run_times": {"this_property": ["Our DFT code, r²SCAN+rVV10 single point with density of states (10 atoms, 5×5×5 k-mesh, 10×10×10 k-mesh for the density of states): 29 s on 16 vCPUs (Intel Xeon)."]}}